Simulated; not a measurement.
{"formula": "Ag2TeO3", "space_group": "P2_1/c", "property": "phonon spectrum", "method": {"name": "harmonic phonons by finite displacements in r²SCAN", "program": "The DFT code for the forces and phonopy 4.13 for the interpolation, with our own scripts for the force constants and sums", "known_error": "In our tests of r²SCAN on insulators without moments, the highest optical frequency at Γ, without any longitudinal shift, was typically 1.3% from the measured one (91 crystals) and the entropy at 298 K 1.2% (62), with nine in ten within about 6 and 4%, but one soft polar mode was 30% too low."}, "notes": ["The force constants are from frozen waves at 8 distinct wavevectors, on a superlattice that is at least 9 Å across.", "The LO–TO splitting is from Born charges and ε∞ found by perturbation theory with r²SCAN.", "The sums over the modes are given whether or not the crystal survives to each temperature, and leave out anharmonicity and thermal expansion.", "An instability between the calculated wavevectors could be missed, as could a weak one to a uniform strain.", "The Debye temperature is that of a Debye spectrum with the same mean frequency, and can lie far from the usual one, which rests on the sound waves.", "The dispersion's lines are in the reciprocal axes of the conventional cell, and run from Γ up to the wave that doubles the primitive cell. A point with * is interpolated, which is least sure for the lowest branches, and can make a real mode imaginary. At ζ = 0 the longitudinal modes have their shift for that direction. On a superlattice under 10 Å across, a low mode with * can be off by half or more, as one was in our test of HfVGe. Here the interpolation may well make the lowest modes too soft.", "Wavevectors q are in the reciprocal axes of the conventional cell.", "The values leave out spin–orbit coupling.", "The remaining notes are on the crystal's structure and ground state.", "r²SCAN puts Cu's and Ag's filled d levels too high, so such a compound's gap is typically 0.8 to 1.5 eV too narrow, and can close."], "caution": "Some of these results are doubtful; see the notes after them.", "structure": {"cell": {"a": 4.912, "b": 10.467, "c": 7.149, "beta": 93.43}, "sites": [["Ag", "4e", 0.2635, 0.0737, 0.3861], ["Ag", "4e", 0.2625, 0.7521, 0.8867], ["Te", "4e", 0.2427, 0.0978, 0.8642], ["O", "4e", 0.1409, 0.611, 0.6277], ["O", "4e", 0.2424, 0.531, 0.1799], ["O", "4e", 0.2753, 0.2377, 0.6997]], "relaxed_in": "r²SCAN", "starting_structure": "a measured one from the Crystallography Open Database"}, "values": {"has_imaginary_modes": false, "highest_frequency_cm-1": 710, "optical_frequencies_at_gamma_cm-1": [23, 33, 37, 40, 40, 42, 43, 46, 47, 50, 52, 53, 54, 62, 64, 65, 68, 74, 75, 80, 80, 93, 96, 106, 111, 113, 120, 122, 125, 126, 128, 131, 131, 156, 157, 180, 189, 191, 193, 197, 216, 221, 228, 228, 229, 303, 309, 314, 317, 324, 330, 330, 333, 337, 342, 350, 365, 600, 610, 612, 620, 627, 641, 657, 671, 680, 686, 695, 701], "frequencies_at_zone_boundary_cm-1": {"q = (0, 1/2, 0)": [18, 18, 21, 21, 29, 29, 41, 41, 45, 45, 46, 46, 52, 52, 58, 58, 59, 59, 68, 68, 70, 70, 78, 78, 97, 97, 110, 110, 120, 120, 124, 124, 127, 127, 130, 130, 156, 156, 181, 181, 203, 203, 209, 209, 224, 224, 230, 230, 311, 311, 321, 321, 329, 329, 333, 333, 337, 337, 360, 360, 604, 604, 624, 624, 648, 648, 675, 675, 684, 684, 700, 700], "q = (0, 0, 1/2)": [23, 23, 26, 26, 30, 30, 40, 40, 42, 42, 45, 45, 53, 53, 58, 58, 62, 62, 74, 74, 75, 75, 80, 80, 102, 102, 109, 109, 116, 116, 121, 121, 121, 121, 127, 127, 169, 169, 188, 188, 203, 203, 209, 209, 217, 217, 228, 228, 312, 312, 315, 315, 321, 321, 328, 328, 349, 349, 370, 370, 609, 609, 624, 624, 627, 627, 659, 659, 694, 694, 697, 697], "q = (0, 1/2, 1/2)": [24, 24, 29, 29, 31, 31, 38, 38, 43, 43, 45, 45, 55, 55, 55, 55, 64, 64, 68, 68, 79, 79, 81, 81, 101, 101, 111, 111, 113, 113, 120, 120, 123, 123, 128, 128, 172, 172, 188, 188, 204, 204, 205, 205, 219, 219, 234, 234, 309, 309, 315, 315, 324, 324, 328, 328, 354, 354, 361, 361, 608, 608, 616, 616, 644, 644, 652, 652, 695, 695, 696, 696], "q = (1/2, 0, 0)": [27, 28, 33, 34, 35, 39, 41, 43, 48, 50, 50, 53, 54, 57, 59, 60, 64, 66, 68, 68, 72, 73, 79, 79, 98, 101, 106, 107, 113, 113, 114, 119, 125, 133, 134, 136, 139, 139, 154, 156, 159, 169, 173, 179, 199, 208, 218, 219, 303, 315, 317, 325, 335, 336, 344, 345, 352, 363, 365, 366, 624, 627, 631, 642, 643, 644, 653, 657, 684, 697, 699, 710], "q = (1/2, 1/2, 0)": [28, 28, 32, 32, 37, 37, 39, 39, 48, 48, 52, 52, 58, 58, 61, 61, 65, 65, 67, 67, 72, 72, 77, 77, 98, 98, 112, 112, 115, 115, 121, 121, 127, 127, 131, 131, 140, 140, 150, 150, 163, 163, 187, 187, 189, 189, 222, 222, 308, 308, 324, 324, 333, 333, 349, 349, 358, 358, 364, 364, 622, 622, 639, 639, 644, 644, 656, 656, 688, 688, 706, 706], "q = (1/2, 1/2, 1/2)": [30, 30, 34, 34, 38, 38, 40, 40, 45, 45, 46, 46, 56, 56, 60, 60, 62, 62, 68, 68, 77, 77, 78, 78, 102, 102, 105, 105, 114, 114, 118, 118, 128, 128, 132, 132, 141, 141, 145, 145, 166, 166, 176, 176, 211, 211, 216, 216, 311, 311, 319, 319, 340, 340, 342, 342, 359, 359, 366, 366, 632, 632, 632, 632, 644, 644, 647, 647, 694, 694, 704, 704], "q = (1/2, 0, 1/2)": [31, 31, 34, 34, 36, 36, 40, 40, 42, 42, 51, 51, 52, 52, 58, 58, 64, 64, 67, 67, 75, 75, 81, 81, 103, 103, 110, 110, 113, 113, 120, 120, 126, 126, 131, 131, 138, 138, 151, 151, 167, 167, 172, 172, 208, 208, 215, 215, 314, 314, 323, 323, 330, 330, 344, 344, 359, 359, 368, 368, 628, 628, 638, 638, 640, 640, 648, 648, 694, 694, 704, 704]}, "dispersion_cm-1": {"(ζ, 0, 0)": {"ζ = 0": [0, 0, 0, 23, 33, 37, 40, 40, 42, 43, 47, 47, 50, 52, 53, 54, 62, 64, 65, 68, 74, 75, 80, 80, 94, 96, 106, 111, 120, 120, 122, 125, 126, 128, 131, 133, 156, 158, 180, 189, 191, 194, 197, 216, 228, 228, 229, 238, 303, 309, 314, 322, 324, 330, 333, 335, 342, 349, 350, 365, 610, 612, 620, 627, 641, 647, 657, 673, 686, 691, 695, 701], "ζ = 1/4*": [17, 21, 28, 32, 33, 38, 40, 41, 45, 46, 49, 50, 51, 55, 57, 58, 59, 63, 67, 68, 71, 74, 79, 80, 95, 101, 107, 109, 118, 119, 128, 130, 132, 133, 135, 137, 138, 153, 162, 170, 171, 179, 180, 192, 212, 216, 224, 225, 305, 311, 315, 322, 334, 334, 338, 343, 347, 355, 359, 368, 615, 621, 627, 635, 641, 649, 650, 667, 684, 695, 696, 706], "ζ = 1/2": [27, 28, 33, 34, 35, 39, 41, 43, 48, 50, 50, 53, 54, 57, 59, 60, 64, 66, 68, 68, 72, 73, 79, 79, 98, 101, 106, 107, 113, 113, 114, 119, 125, 133, 134, 136, 139, 139, 154, 156, 159, 169, 173, 179, 199, 208, 218, 219, 303, 315, 317, 325, 335, 336, 344, 345, 352, 363, 365, 366, 624, 627, 631, 642, 643, 644, 653, 657, 684, 697, 699, 710]}, "(0, ζ, 0)": {"ζ = 0": [0, 0, 0, 23, 33, 37, 40, 40, 42, 43, 46, 47, 52, 53, 54, 56, 62, 65, 67, 68, 74, 75, 80, 80, 93, 97, 106, 111, 113, 121, 122, 125, 126, 128, 131, 132, 156, 157, 183, 189, 193, 197, 209, 216, 221, 228, 228, 229, 309, 314, 317, 324, 327, 330, 330, 334, 337, 345, 350, 365, 600, 610, 619, 627, 641, 657, 671, 676, 680, 686, 699, 701], "ζ = 1/4*": [10, 11, 18, 23, 31, 32, 39, 40, 43, 45, 47, 49, 51, 52, 55, 56, 63, 65, 68, 68, 71, 74, 76, 80, 95, 97, 108, 110, 116, 121, 123, 126, 126, 127, 131, 131, 156, 156, 180, 186, 197, 201, 209, 212, 224, 226, 228, 230, 309, 313, 318, 323, 328, 330, 331, 334, 336, 341, 354, 363, 601, 608, 621, 626, 643, 654, 672, 676, 681, 686, 699, 701], "ζ = 1/2": [18, 18, 21, 21, 29, 29, 41, 41, 45, 45, 46, 46, 52, 52, 58, 58, 59, 59, 68, 68, 70, 70, 78, 78, 97, 97, 110, 110, 120, 120, 124, 124, 127, 127, 130, 130, 156, 156, 181, 181, 203, 203, 209, 209, 224, 224, 230, 230, 311, 311, 321, 321, 329, 329, 333, 333, 337, 337, 360, 360, 604, 604, 624, 624, 648, 648, 675, 675, 684, 684, 700, 700]}, "(0, 0, ζ)": {"ζ = 0": [0, 0, 0, 23, 35, 37, 40, 40, 42, 43, 46, 47, 50, 52, 53, 54, 62, 64, 65, 70, 74, 75, 80, 80, 95, 96, 106, 111, 115, 120, 122, 125, 126, 128, 131, 133, 156, 157, 180, 189, 191, 193, 197, 216, 228, 228, 228, 229, 303, 309, 314, 318, 324, 330, 333, 336, 342, 350, 365, 375, 610, 612, 620, 620, 627, 641, 657, 671, 686, 695, 696, 701], "ζ = 1/4*": [12, 14, 22, 32, 34, 35, 36, 40, 42, 43, 45, 48, 49, 50, 54, 59, 60, 62, 66, 72, 75, 77, 80, 82, 97, 101, 107, 109, 115, 117, 121, 123, 123, 124, 129, 131, 160, 171, 178, 186, 197, 201, 204, 214, 221, 221, 227, 232, 306, 311, 314, 318, 323, 325, 330, 332, 344, 351, 367, 374, 609, 614, 617, 622, 626, 637, 657, 665, 689, 695, 697, 700], "ζ = 1/2": [23, 23, 26, 26, 30, 30, 40, 40, 42, 42, 45, 45, 53, 53, 58, 58, 62, 62, 74, 74, 75, 75, 80, 80, 102, 102, 109, 109, 116, 116, 121, 121, 121, 121, 127, 127, 169, 169, 188, 188, 203, 203, 209, 209, 217, 217, 228, 228, 312, 312, 315, 315, 321, 321, 328, 328, 349, 349, 370, 370, 609, 609, 624, 624, 627, 627, 659, 659, 694, 694, 697, 697]}}, "density_of_states": {"bin_width_cm-1": 40, "percent_of_modes": [10, 22, 10, 11, 7, 6, 0, 4, 9, 3, 0, 0, 0, 0, 0, 6, 5, 6]}, "mean_frequency_cm-1": 233, "mean_frequency_by_element_cm-1": {"Ag": 74, "Te": 170, "O": 361}, "debye_temperature_of_the_mean_frequency_K": 448, "widest_gap_cm-1": 219, "branch_groups": [{"branches": 24, "range_cm-1": [0, 86], "kinetic_energy_percent": {"Ag": 76, "Te": 15}}, {"branches": 24, "range_cm-1": [93, 244], "kinetic_energy_percent": {"O": 50, "Te": 27, "Ag": 23}}, {"branches": 12, "range_cm-1": [303, 381], "kinetic_energy_percent": {"O": 92}}, {"branches": 12, "range_cm-1": [600, 710], "kinetic_energy_percent": {"O": 90, "Te": 10}}], "zero_point_energy_meV_per_atom": 43.4, "vibrational_free_energy_meV_per_atom": {"50 K": 42, "100 K": 36, "200 K": 13, "298 K": -18, "600 K": -156, "1000 K": -396}, "vibrational_entropy_J_per_K_mol_atoms": {"50 K": 7.3, "100 K": 15.4, "200 K": 27.1, "298 K": 35.2, "600 K": 51.2, "1000 K": 63.6}, "isochoric_heat_capacity_J_per_K_mol_atoms": {"50 K": 9.2, "100 K": 14.4, "200 K": 19.2, "298 K": 21.5, "600 K": 23.9, "1000 K": 24.5}, "isochoric_specific_heat_at_298_K_J_per_g_K": 0.329, "mean_on_site_force_constant_N_per_m": {"Ag": 50, "Te": 458, "O": 165}, "rms_displacement_along_one_axis_at_298_K_Å": null, "rms_displacement_along_one_axis_at_0_K_Å": null, "rms_displacement_by_axis_at_298_K_Å": null}, "ground_state": {"method": "r²SCAN", "program": "dft", "energy_above_hull_meV_per_atom": 32, "magnetic_order": "none"}, "notes_on_the_results": {"notes": ["No mode is imaginary at the wavevectors that were calculated. Between them the interpolation dips to 4i cm⁻¹ in a few modes, which is probably its own error.", "The optical frequencies at Γ are without the shift of the longitudinal modes, which takes none above the highest.", "The zone's boundary is listed only where a wave doubles the cell. The softest mode there has 62% of its kinetic energy on Ag, 27% on Te and 11% on O, and moves the atoms mostly along c. Ag moves furthest.", "The displacements are unsettled and may be far off, and the sums at 50 to 200 K are less sure than the rest, since they rest on the longest waves, which the interpolation makes too soft."]}, "run_times": {"this_property": ["r²SCAN single point, 163 runs: from 18 s (24 atoms, 96 k-points) to 2.9 min (48 atoms, 48 k-points) on 16 vCPUs, summing to 3.4 h.", "r²SCAN DFPT permittivity and Born charges with their ground state (24 atoms, 48 k-points, further k-points of its own for the field's response): 29 s on 16 vCPUs (AMD EPYC).", "phonopy, phonon spectrum and thermal properties from given force constants (24 atoms): 17 s on 4 vCPUs (Intel Xeon).", "phonopy, phonon density of states from given force constants (24 atoms): 5 s on 4 vCPUs (Intel Xeon).", "phonopy, phonon dispersion from given force constants (24 atoms): 2 s on 4 vCPUs (Intel Xeon).", "Together these used 55 vCPU-hours."]}}